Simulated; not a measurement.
{"formula": "Ca3Ag8Sn", "space_group": "R3m", "property": "optical response and colour of a metal", "method": {"name": "r²SCAN", "program": "dft", "known_error": "In our tests on 21 metals, its reflectance near 633 nm missed the measured one by 4 percentage points in the median, but by 19 to 28 in copper, TiN and AuAl₂, and in an earlier test by 38 in VN."}, "notes": ["The spectrum is that of independent particles, without local fields or spin–orbit coupling. The free electrons' damping isn't calculated, but taken as 0.1 eV. The transitions between bands are smeared by 0.1 eV, and their lifetimes, which would smooth peaks and dips, are left out.", "A reflectance is a flat surface's at normal incidence, and the colour is that of its mirror reflection in daylight. They and ε are means over polarisations. The film is free-standing and has that mean ε, and the sunlight is AM1.5G. The sphere is far smaller than the wavelength, and a value for a range is a mean over photon energy.", "r²SCAN puts the filled d bands of Ag too high, so any transitions from them begin too low, in a true metal by some tenths of an eV.", "The lowest plasmon is taken as the first energy at which ε₁ rises through zero with an ε₂ under 2, or under 5 if that zero is sharp. The strongest peak of energy loss can lie far higher. Over 8 eV ε₁ often grazes zero, so the plasmon can be many eV wide, and another zero could have counted. Its energy hasn't been tested against measurement."], "structure": {"cell": {"a": 5.61, "c": 28.156}, "sites": [["Ca", "3a", 0, 0, 0], ["Ca", "3a", 0, 0, 0.1288], ["Ca", "3a", 0, 0, 0.5156], ["Ag", "3a", 0, 0, 0.319], ["Ag", "3a", 0, 0, 0.8188], ["Ag", "9b", 0.1662, 0.8338, 0.4028], ["Ag", "9b", 0.1679, 0.8321, 0.9012], ["Sn", "3a", 0, 0, 0.6356]], "relaxed_in": "r²SCAN", "starting_structure": "a calculated one from the Alexandria database"}, "values": {"unscreened_plasma_energy_of_free_electrons_eV": 3.18, "least_unscreened_plasma_energy_over_polarisations_eV": 3.06, "polarisation_of_plasmon_and_onset": "along c", "lowest_plasmon_eV": 9.25, "interband_onset_eV": null, "reflectance_percent": {"450 nm": 62, "550 nm": 66, "633 nm": 68, "650 nm": 69}, "permittivity_at_633_nm": {"ε1": -12, "ε2": 14}, "interband_ε2": {"0.5 eV": 131, "0.75 eV": 77, "1 eV": 51, "1.25 eV": 36, "1.5 eV": 22, "2 eV": 13, "3 eV": 6.1, "5 eV": 3.5}, "plasmonic_quality_−ε1/ε2_at_633_nm": 0.85, "colour_CIELAB": {"L*": 85, "a*": 1, "b*": 4, "C*": 4}, "sunlight_absorbed_by_an_opaque_piece_percent": 30, "daylight_through_a_10_nm_film_percent": 33, "width_of_hyperbolic_range_eV": 0.0, "absorption_of_a_small_sphere_in_water_um2_per_um3": {"400 to 700 nm": 25, "700 to 1350 nm": 3.8}, "mean_interband_ε2_from_800_to_2500_nm": 57}, "ground_state": {"method": "r²SCAN", "program": "dft", "energy_above_hull_meV_per_atom": 66, "magnetic_order": "none"}, "notes_on_the_results": {"notes": ["The free electrons' plasma energy is 3.18 eV (3.1 across c and 3.4 along c). The plasmon is given for light polarised along c, where the crystal conducts best. That polarisation's ε₁ first rises through zero at 0.26 eV, but with an ε₂ of 136 that is too damped to count as a plasmon. The lowest zero that is sharp, or has little loss, is the plasmon at 9.25 eV.", "For light polarised along c, the ε₂ of the transitions between bands is already over 1 at 0.3 eV, the lowest energy that is looked at, so no onset is given. A clear window, in which it stays under 1 just above the plasmon, is looked for only where the plasmon lies under 5 eV.", "The absorption of a small sphere of it in water has no strong, clear peak between 0.5 and 5 eV, but rises to 92 μm² per μm³ by 5 eV. The sphere's plasmon needs ε₁ near −3.5 and a small ε₂.", "From 5.68 eV to 6.00 eV, ε₁ is negative for one polarisation and positive for another. But to count as hyperbolic it has to be larger in size than ε₂ in both, and no such range is 0.05 eV wide. Within that stretch it comes nearest at 5.84 eV, where ε is 0.16 + 3.5i across c and −0.12 + 3.8i along c."]}, "run_times": {"this_property": ["r²SCAN single point with independent-particle optics (12 atoms, 256 k-points, 187 bands, k·p interpolation between the k-points): 2.5 min on 4 vCPUs (Intel Xeon)."]}}